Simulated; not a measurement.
{"material": "amorphous Sc₂Ti₂O₇ on monolayer MoS₂", "family": "amorphous insulators on monolayer channels", "design": {"channel": "MoS2", "host": "Ti", "guest": "Sc", "share": 0.5, "nitrogen": 0}, "what": "one cell of amorphous Sc₂Ti₂O₇", "formula": "Sc20Ti20O70", "method": "Quenched from the melt with the learned potential PET-MAD, which also gave the vibrations, and relaxed with its cell in r²SCAN (our DFT code). The gap with vibrations is from one snapshot, so its difference from the gap at rest is noisy. A gap is at Γ. It passes over one filled level for every 20 anions, and up to as many empty ones that are spread over fewer than ten atoms. The optical permittivity is from r²SCAN in VASP.", "check_against_measurements": {"summary": "This method failed its check, against 20 barriers for holes by photoemission on MoS₂ and WS₂ of one or more layers. A change of insulator was 1.31 eV off (root mean square), where 0.5 was allowed and predicting no change gives 1.28. The values were 1.0 eV off, and the worst, one each of TiO₂ and ZnO, 2.5 eV. Three changes of channel on silica were 0.95 eV off, against 0.57. Six conduction edges by internal photoemission were from 0.4 eV too low to 1.4 eV too high. These figures are from before hydrogen was tethered to the anions in the melt. The channel's gap, which the barrier for electrons subtracts, is unchecked, as are the density, the permittivity and the bonds.", "properties": {}}, "caveats": ["By our own rule, a cell is partly crystallised if its cations' strongest Bragg peak is over half a perfect crystal's. Glassy ones have 0.15 to 0.4 of it, and some lie between.", "The hybrid's gaps of these glasses can miss those of real films by about 2 eV either way. Silica's is 9.9 eV against a measured 8.9 (Afanas'ev and Stesmans, 2000)."], "quench_ps": 14.1, "partly_crystallised": false, "density_g_cm3": 3.365, "optical_permittivity_zz": 4.156, "gap_ev": {"r2scan": 3.473, "hse06": 4.641, "dielectric_dependent_pbe0": 5.324, "dielectric_dependent_pbe0_with_vibrations": 4.749}, "cations": {"Sc": {"anions_around": 6.0, "median_bond_angstrom": 2.118}, "Ti": {"anions_around": 5.15, "median_bond_angstrom": 1.895}}, "largest_force_left_ev_angstrom": 0.035, "structure_from_learned_potential": {"lattice_angstrom": [[11.406, 0.0, 0.0], [0.0, 11.406, 0.0], [0.0, 0.0, 11.406]], "sites_fractional": [["Sc", 0.6575, 0.7414, 0.7712], ["O", 0.0031, 0.549, 0.8482], ["O", 0.955, 0.581, 0.3176], ["Ti", 0.1032, 0.5789, 0.9883], ["O", 0.9063, 0.0468, 0.9005], ["Ti", 0.8809, 0.0664, 0.5121], ["O", 0.6544, 0.8188, 0.9497], ["O", 0.5022, 0.8393, 0.3604], ["Ti", 0.9969, 0.8194, 0.072], ["O", 0.5466, 0.6901, 0.1702], ["O", 0.8292, 0.4689, 0.5083], ["O", 0.2972, 0.2758, 0.9819], ["O", 0.6589, 0.052, 0.9228], ["Ti", 0.2111, 0.3099, 0.6112], ["O", 0.4454, 0.4235, 0.9224], ["Sc", 0.7304, 0.2995, 0.1874], ["O", 0.3788, 0.058, 0.8614], ["Ti", 0.4253, 0.0319, 0.7072], ["O", 0.3166, 0.736, 0.2457], ["O", 0.9593, 0.6567, 0.0479], ["Ti", 0.9245, 0.1759, 0.99], ["O", 0.132, 0.044, 0.7632], ["O", 0.2188, 0.9974, 0.0403], ["Ti", 0.0073, 0.3816, 0.8307], ["O", 0.1002, 0.5147, 0.1436], ["Sc", 0.5118, 0.0732, 0.2184], ["O", 0.9958, 0.6122, 0.5622], ["Sc", 0.6307, 0.1485, 0.4482], ["O", 0.1257, 0.7253, 0.4073], ["Ti", 0.9455, 0.6445, 0.717], ["O", 0.1579, 0.3083, 0.7783], ["O", 0.5294, 0.9221, 0.7666], ["Ti", 0.7699, 0.9481, 0.9296], ["Sc", 0.3752, 0.9464, 0.4185], ["Ti", 0.2819, 0.4016, 0.8643], ["O", 0.6979, 0.6296, 0.4138], ["Sc", 0.6781, 0.8129, 0.4342], ["Sc", 0.6568, 0.4573, 0.4864], ["O", 0.0997, 0.2104, 0.5543], ["O", 0.5878, 0.4029, 0.1225], ["O", 0.0065, 0.7815, 0.7366], ["O", 0.563, 0.9336, 0.129], ["Sc", 0.6837, 0.9797, 0.6677], ["O", 0.3363, 0.9532, 0.5956], ["O", 0.3893, 0.8306, 0.0286], ["Ti", 0.1977, 0.0143, 0.2218], ["Sc", 0.1678, 0.6596, 0.2477], ["O", 0.3415, 0.3722, 0.1952], ["O", 0.8486, 0.0612, 0.6688], ["O", 0.0808, 0.1945, 0.0084], ["Sc", 0.9752, 0.9536, 0.7514], ["Sc", 0.5122, 0.949, 0.9487], ["O", 0.3551, 0.9757, 0.2321], ["Sc", 0.619, 0.5408, 0.241], ["O", 0.7281, 0.001, 0.4875], ["O", 0.0554, 0.8718, 0.945], ["Sc", 0.8052, 0.0142, 0.2347], ["O", 0.8795, 0.3925, 0.1421], ["O", 0.8922, 0.3084, 0.9103], ["O", 0.335, 0.3405, 0.4873], ["O", 0.8727, 0.7824, 0.4488], ["Ti", 0.9073, 0.541, 0.1675], ["Ti", 0.3558, 0.4297, 0.3554], ["O", 0.6451, 0.5756, 0.8576], ["O", 0.3466, 0.4036, 0.7171], ["O", 0.8384, 0.1547, 0.1207], ["O", 0.8464, 0.8927, 0.078], ["O", 0.8431, 0.2156, 0.4792], ["Ti", 0.4453, 0.8093, 0.2021], ["Sc", 0.1737, 0.3135, 0.1112], ["O", 0.0214, 0.9674, 0.5617], ["O", 0.6737, 0.1401, 0.2739], ["O", 0.577, 0.4328, 0.6622], ["O", 0.1732, 0.716, 0.0578], ["O", 0.7314, 0.8632, 0.2719], ["Ti", 0.3076, 0.6786, 0.7603], ["O", 0.1337, 0.4179, 0.9616], ["Sc", 0.2129, 0.1194, 0.9008], ["Sc", 0.1778, 0.0514, 0.591], ["O", 0.6456, 0.8193, 0.606], ["Sc", 0.0297, 0.8773, 0.4039], ["O", 0.1815, 0.1666, 0.2177], ["Sc", 0.467, 0.2925, 0.6131], ["O", 0.0736, 0.8753, 0.209], ["O", 0.125, 0.4325, 0.5446], ["O", 0.5515, 0.1191, 0.6386], ["O", 0.5738, 0.3035, 0.4801], ["Ti", 0.8647, 0.6231, 0.4449], ["O", 0.4648, 0.6568, 0.7533], ["O", 0.2485, 0.5735, 0.8718], ["Ti", 0.1499, 0.5959, 0.505], ["O", 0.49, 0.5047, 0.368], ["O", 0.4948, 0.1883, 0.0897], ["O", 0.4771, 0.0849, 0.3957], ["O", 0.7947, 0.6532, 0.7013], ["Ti", 0.4515, 0.3347, 0.071], ["O", 0.7651, 0.616, 0.163], ["O", 0.2683, 0.8172, 0.8224], ["Sc", 0.6942, 0.7793, 0.1231], ["O", 0.9405, 0.3755, 0.6947], ["O", 0.9286, 0.0165, 0.3538], ["Sc", 0.9529, 0.3477, 0.5303], ["O", 0.7876, 0.8823, 0.7852], ["O", 0.2446, 0.6498, 0.6167], ["O", 0.7091, 0.4074, 0.316], ["Ti", 0.5283, 0.5071, 0.7971], ["O", 0.2325, 0.5323, 0.3646], ["O", 0.3186, 0.1763, 0.6487], ["Ti", 0.2403, 0.848, 0.9784], ["O", 0.1925, 0.9821, 0.3919]]}, "structure_after_r2scan": {"lattice_angstrom": [[11.388, 0.013, -0.153], [0.013, 11.299, -0.0], [-0.153, -0.0, 11.419]], "sites_fractional": [["Sc", 0.6568, 0.7434, 0.7698], ["O", 0.9819, 0.5517, 0.8803], ["O", 0.9454, 0.5427, 0.3322], ["Ti", 0.1011, 0.5797, 0.994], ["O", 0.9153, 0.0359, 0.9054], ["Ti", 0.8894, 0.0703, 0.5217], ["O", 0.6552, 0.8205, 0.9504], ["O", 0.509, 0.8489, 0.3572], ["Ti", 0.9933, 0.8297, 0.0765], ["O", 0.5453, 0.6939, 0.171], ["O", 0.8152, 0.4709, 0.5228], ["O", 0.2976, 0.2763, 0.9813], ["O", 0.6638, 0.0544, 0.9125], ["Ti", 0.2073, 0.3047, 0.6104], ["O", 0.4423, 0.4262, 0.9204], ["Sc", 0.7265, 0.303, 0.1806], ["O", 0.3812, 0.0583, 0.8611], ["Ti", 0.4281, 0.028, 0.7088], ["O", 0.3149, 0.7538, 0.2539], ["O", 0.9751, 0.6676, 0.0872], ["Ti", 0.9203, 0.1752, 0.9814], ["O", 0.1347, 0.0337, 0.7661], ["O", 0.2139, 0.9966, 0.0364], ["Ti", 0.0082, 0.3828, 0.8407], ["O", 0.1027, 0.503, 0.1462], ["Sc", 0.5176, 0.0767, 0.2213], ["O", 0.9936, 0.6098, 0.5574], ["Sc", 0.6466, 0.1594, 0.4453], ["O", 0.1107, 0.716, 0.388], ["Ti", 0.9405, 0.6209, 0.7189], ["O", 0.1539, 0.3055, 0.778], ["O", 0.5316, 0.9165, 0.7676], ["Ti", 0.7713, 0.9463, 0.9275], ["Sc", 0.3815, 0.9533, 0.4179], ["Ti", 0.2802, 0.4017, 0.8589], ["O", 0.6914, 0.6317, 0.4124], ["Sc", 0.6811, 0.8185, 0.4335], ["Sc", 0.644, 0.4645, 0.4926], ["O", 0.0882, 0.2042, 0.5636], ["O", 0.5847, 0.4103, 0.1202], ["O", 0.0103, 0.758, 0.7387], ["O", 0.5664, 0.9379, 0.1278], ["Sc", 0.6877, 0.9836, 0.6697], ["O", 0.34, 0.9501, 0.5935], ["O", 0.3916, 0.8369, 0.0292], ["Ti", 0.1984, 0.0179, 0.2233], ["Sc", 0.1781, 0.6556, 0.2399], ["O", 0.3431, 0.369, 0.1947], ["O", 0.859, 0.0558, 0.6761], ["O", 0.0753, 0.2037, 0.0001], ["Sc", 0.9828, 0.9337, 0.7562], ["Sc", 0.5143, 0.9526, 0.9491], ["O", 0.3583, 0.987, 0.2313], ["Sc", 0.6188, 0.543, 0.2446], ["O", 0.7342, 0.0065, 0.4938], ["O", 0.0564, 0.8529, 0.9421], ["Sc", 0.8108, 0.0201, 0.2333], ["O", 0.8728, 0.3923, 0.1246], ["O", 0.884, 0.2963, 0.8806], ["O", 0.3317, 0.3347, 0.4851], ["O", 0.8729, 0.7781, 0.4415], ["Ti", 0.9051, 0.5352, 0.1757], ["Ti", 0.3572, 0.4247, 0.3556], ["O", 0.6457, 0.579, 0.8579], ["O", 0.3409, 0.3966, 0.7125], ["O", 0.836, 0.1554, 0.1117], ["O", 0.8436, 0.8955, 0.0804], ["O", 0.8405, 0.221, 0.4923], ["Ti", 0.4455, 0.8156, 0.2012], ["Sc", 0.1737, 0.3176, 0.1113], ["O", 0.0248, 0.9546, 0.5652], ["O", 0.6814, 0.1444, 0.2731], ["O", 0.5697, 0.4356, 0.6632], ["O", 0.1955, 0.7031, 0.0538], ["O", 0.7353, 0.8706, 0.2726], ["Ti", 0.2998, 0.6782, 0.7503], ["O", 0.137, 0.4199, 0.9592], ["Sc", 0.2123, 0.1197, 0.9011], ["Sc", 0.1783, 0.0443, 0.5937], ["O", 0.6474, 0.8231, 0.6047], ["Sc", 0.0285, 0.8769, 0.4034], ["O", 0.1735, 0.1704, 0.2159], ["Sc", 0.4646, 0.2882, 0.6124], ["O", 0.0732, 0.8901, 0.2063], ["O", 0.1228, 0.4258, 0.5309], ["O", 0.5511, 0.1194, 0.6467], ["O", 0.5714, 0.3059, 0.4832], ["Ti", 0.859, 0.6177, 0.4451], ["O", 0.4573, 0.6541, 0.7505], ["O", 0.2376, 0.5704, 0.8534], ["Ti", 0.1417, 0.5916, 0.4944], ["O", 0.49, 0.5044, 0.3694], ["O", 0.5035, 0.1908, 0.0888], ["O", 0.4885, 0.09, 0.3973], ["O", 0.7929, 0.6503, 0.6986], ["Ti", 0.4496, 0.3356, 0.0696], ["O", 0.7666, 0.6185, 0.169], ["O", 0.2697, 0.8168, 0.8199], ["Sc", 0.6929, 0.783, 0.126], ["O", 0.9627, 0.4285, 0.6989], ["O", 0.9296, 0.0218, 0.3612], ["Sc", 0.9482, 0.3601, 0.537], ["O", 0.7907, 0.8762, 0.786], ["O", 0.2399, 0.6527, 0.6024], ["O", 0.7096, 0.405, 0.3151], ["Ti", 0.5268, 0.5091, 0.7991], ["O", 0.2379, 0.5317, 0.3601], ["O", 0.3132, 0.1723, 0.6442], ["Ti", 0.2411, 0.8454, 0.9747], ["O", 0.1954, 0.9831, 0.3915]]}, "run_times": ["r²SCAN and HSE06 on the channel in our DFT code, 2 runs (3 to 12 atoms): 8 to 30 s each on 16 vCPUs (AMD EPYC, Intel Xeon).", "melt, quench and vibrations of the glass with PET-MAD, 6 runs (110 atoms): 2,311 to 3,301 s each on 4 vCPUs (AMD EPYC).", "r²SCAN relaxation of the glass in our DFT code, 6 runs (110 atoms): 186 to 826 s each on 16 vCPUs (AMD EPYC, Intel Xeon).", "levels of the glass in our DFT code, once with HSE06 and twice with dielectric-dependent PBE0, 6 runs (110 atoms): 238 to 871 s each on 16 vCPUs (AMD EPYC, Intel Xeon).", "melt and quench of the film with PET-MAD, 16 runs (133 atoms): 945 to 2,440 s each on 4 vCPUs (AMD EPYC, Intel Xeon).", "relaxation of the sheet on the film with PET-MAD and D3, 16 runs (169 atoms): 344 to 1,598 s each on 4 vCPUs (AMD EPYC, Intel Xeon).", "r²SCAN+rVV10 relaxation of the stack in our DFT code, 16 runs (169 atoms): 71 to 302 s each on 16 vCPUs (AMD EPYC, Intel Xeon)."]}